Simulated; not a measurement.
{"formula": "TiTaMnFe", "space_group": "P4mm", "property": "optical response and colour of a metal", "method": {"name": "r²SCAN", "program": "dft", "known_error": "In our tests on 21 metals, its reflectance near 633 nm missed the measured one by 4 percentage points in the median, but by 19 to 28 in copper, TiN and AuAl₂, and in an earlier test by 38 in VN."}, "notes": ["The spectrum is that of independent particles, without local fields or spin–orbit coupling. The free electrons' damping isn't calculated, but taken as 0.1 eV. The transitions between bands are smeared by 0.1 eV, and their lifetimes, which would smooth peaks and dips, are left out.", "A reflectance is a flat surface's at normal incidence, and the colour is that of its mirror reflection in daylight. They and ε are means over polarisations. The film is free-standing and has that mean ε, and the sunlight is AM1.5G. The sphere is far smaller than the wavelength, and a value for a range is a mean over photon energy.", "These are the figures of the magnetic order that is given, and can change much with that order. The plasma energy and colour can be far off if the moments are false.", "The lowest plasmon is taken as the first energy at which ε₁ rises through zero with an ε₂ under 2, or under 5 if that zero is sharp. The strongest peak of energy loss can lie far higher. Over 8 eV ε₁ often grazes zero, so the plasmon can be many eV wide, and another zero could have counted. Its energy hasn't been tested against measurement.", "The remaining notes are on the crystal's structure and ground state.", "r²SCAN puts the magnetic metals Cr, Fe and Co too low in energy beside many of their compounds, so one that has been made can seem unstable, most of all where that element is among its competing phases."], "caution": "The crystal's structure or ground state is in some doubt; see the notes after the results.", "structure": {"cell": {"a": 3.008, "c": 5.976}, "sites": [["Ti", "1a", 0, 0, 0], ["Ta", "1a", 0, 0, 0.4958], ["Mn", "1b", 0.5, 0.5, 0.2468], ["Fe", "1b", 0.5, 0.5, 0.7499]], "relaxed_in": "r²SCAN", "starting_structure": "a calculated one from the Alexandria database"}, "values": {"unscreened_plasma_energy_of_free_electrons_eV": 3.52, "least_unscreened_plasma_energy_over_polarisations_eV": 3.05, "polarisation_of_plasmon_and_onset": "across c", "lowest_plasmon_eV": 16.79, "interband_onset_eV": null, "reflectance_percent": {"450 nm": 60, "550 nm": 58, "633 nm": 56, "650 nm": 56}, "permittivity_at_633_nm": {"ε1": 19, "ε2": 31}, "interband_ε2": {"0.5 eV": 37, "0.75 eV": 22, "1 eV": 20, "1.25 eV": 22, "1.5 eV": 27, "2 eV": 32, "3 eV": 31, "5 eV": 17}, "colour_CIELAB": {"L*": 81, "a*": 0, "b*": -2, "C*": 2}, "sunlight_absorbed_by_an_opaque_piece_percent": 44, "daylight_through_a_10_nm_film_percent": 12, "width_of_hyperbolic_range_eV": 0.0, "absorption_of_a_small_sphere_in_water_um2_per_um3": {"400 to 700 nm": 6.9, "700 to 1350 nm": 3.1}, "mean_interband_ε2_from_800_to_2500_nm": 24}, "ground_state": {"method": "r²SCAN", "program": "dft", "energy_above_hull_meV_per_atom": 35, "magnetic_order": "ferrimagnetic", "kind_of_order_is_decided_in_this_method": false}, "notes_on_the_results": {"notes": ["The free electrons' plasma energy is 3.52 eV (3.7 across c and 3.1 along c). The plasmon is given for light polarised across c, where the crystal conducts best. That polarisation's ε₁ first rises through zero at 0.74 eV, but with an ε₂ of 25 that is too damped to count as a plasmon. The lowest zero that is sharp, or has little loss, is the plasmon at 16.79 eV.", "Up to 8 eV, the mean ε₂ of the transitions between bands has local peaks of 35 at 2.6 eV and 19 at 4.7 eV. For light polarised across c, the ε₂ of the transitions between bands is already over 1 at 0.3 eV, the lowest energy that is looked at, so no onset is given. A clear window, in which it stays under 1 just above the plasmon, is looked for only where the plasmon lies under 5 eV.", "The absorption of a small sphere of it in water has no strong, clear peak between 0.5 and 5 eV, but rises to 29 μm² per μm³ by 5 eV. The sphere's plasmon needs ε₁ near −3.5 and a small ε₂.", "The remaining notes are on the crystal's structure and ground state.", "The magnetic order is undecided, since the lowest states are too close to rank with confidence. DFT often gives a metal weak moments that the real one lacks, so this one's may not be real."]}, "run_times": {"this_property": ["r²SCAN single point with independent-particle optics (4 atoms, 3,888 k-points, 67 bands, k·p interpolation between the k-points, spin-polarised): 7.3 min on 4 vCPUs (Intel Xeon)."]}}